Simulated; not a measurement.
{"formula": "SiO2", "space_group": "P3_221", "property": "point defect", "of": {"defect": "Se on O's site"}, "method": {"name": "DD-RSH-CAM supercell at one k-point, with the atoms relaxed from where r²SCAN left them after a search in PBEsol, and corrected for its size", "program": "VASP 6.6.1, with our DFT code for the band gap and the permittivities, and pydefect 0.10.1 for the correction", "known_error": "This sort of defect wasn't checked systematically, but donors' levels deeper than 0.1 eV were 0.4 eV from measured ones on average, and anion vacancies' 0.2 eV; those tests had no relaxation in the hybrid. This method failed a later check on impurities of many sorts, though it would have passed without the cases in Ge. It missed 6 of 24 measured levels, and we allowed at most a fifth. With each missed one put at a band edge, it was off by 19% of the gap on average, and a guess of mid-gap by 28%. That leaves out 82 more, which it hadn't settled or hadn't been run for. Of the 17 in hosts other than Ge it missed 3, and was off by 14%, against that guess's 25%."}, "notes": ["Charges from +2 to −2 were calculated, in a supercell of 72 atoms whose images lie 9.8 Å apart. There, at one mean-value k-point, away from Γ, VASP relaxed 21 defect structures with PBEsol, and then, with r²SCAN, the best at each charge that the defect held. A relaxation stops, often at its first step in the second functional, once it is predicted to gain under 4 meV more in the first or 8 meV in the second, and that gain is counted. One that runs out of steps may have up to 50 meV left. The size correction (after Kumagai and Oba) uses a static permittivity of 4.4 to 4.6 by axis.", "An electron that might trap itself beside it wasn't sought.", "The remaining notes are on the crystal's structure and ground state.", "The gap in r²SCAN is typically 20 to 30% too narrow, by our tests."], "caution": "Some of these results are doubtful; see the notes after them.", "structure": {"cell": {"a": 4.923, "c": 5.418}, "sites": [["Si", "3a", 0.4693, 0, "2/3"], ["O", "6c", 0.1448, 0.7315, 0.5483]], "relaxed_in": "r²SCAN", "starting_structure": "a measured one from the Crystallography Open Database"}, "values": {"stable_charges": null, "transition_levels": null}, "ground_state": {"method": "r²SCAN", "program": "our DFT code", "energy_above_hull_meV_per_atom": 0, "magnetic_order": "none"}, "notes_on_the_results": {"notes": ["The defect's levels aren't settled, since at a charge of +2 and −2 the whole cell rearranged. Started from the same rearrangement, the perfect supercell gains nothing that matters in PBEsol, so the rearrangement is the defect's own, and reaches too far for this cell. The study goes on without counting those runs of the defect, so none of the numbers below is settled. That leaves no calculated state at a charge of −2, though one there may be stable. It may lie far lower, so any formation energy below may be far too high, and any charge beyond those that were calculated is a guess.", "VASP then relaxed the perfect cell and five of the defect's structures in DD-RSH-CAM, on the same lattice. The perfect cell's atoms moved by up to 0.12 Å, which gained 1.12 eV, and the defect's structures were given the same moves beforehand. The valence-band top is the perfect cell's highest level, moved by r²SCAN's step from its k-point to the true top. The gap of 10.94 eV is DD-RSH-CAM's by our DFT code on r²SCAN's structure, plus the 0.09 eV by which relaxing widened it at the cell's k-point. DD-RSH-CAM's share of exact exchange falls from 100% at short range to 42% at long range, which is the inverse of the crystal's electronic permittivity, and is half way between at 0.3 Å.", "Its levels in DD-RSH-CAM aren't settled, since not every run finished soundly.", "Counting from the valence-band top, the study from r²SCAN's energies, in HSE06's gap of 7.8 eV, has (+1/0) at 2.23 eV. That puts (+1/0) 5.55 eV below HSE06's conduction-band bottom.", "These further numbers aren't settled. States at a charge of +2 and −2 aren't counted, since the whole cell rearranged before the hybrid's own relaxation. A state at a charge of +2 isn't counted, since in the hybrid even the atoms far from the defect moved a long way. If they are counted, then by DD-RSH-CAM's own states, at +2, +1, 0 and −2, (+2/+1) lies 2.38 eV above the valence-band top, (+1/0) lies 4.08 eV above the valence-band top, (0/−2) lies 1.25 eV below the conduction-band bottom and the uncounted state at a charge of +2 misses being stable by 0.02 eV.", "No functional gave this defect settled charges or levels, so there are none to compare."]}, "run_times": {"this_property": ["Our DFT code, r²SCAN DFPT permittivity and Born charges with their ground state (9 atoms, 5×5×5 k-mesh, further k-points of its own for the field's response): 7 s on 4 vCPUs (AMD EPYC 9R45).", "Our DFT code, RPA@r²SCAN dielectric matrix at one q-point with its ground state (9 atoms, 9 k-points, 1,021 empty bands, 150 eV screening cutoff): 10 s on 16 vCPUs (AMD EPYC).", "Our DFT code, DD-RSH-CAM single point (9 atoms, 4×4×4 k-mesh): 12 s on 16 vCPUs (AMD EPYC).", "Our DFT code, DD-RSH-CAM's screened stand-in single point with band energies (9 atoms, 4×4×4 k-mesh, bands at 3 k-points): 17 s on 16 vCPUs (AMD EPYC).", "Our DFT code, r²SCAN single point (9 atoms, 5×5×5 k-mesh): 3 s on 4 vCPUs (AMD EPYC).", "Our DFT code, HSE06 single point with band energies (9 atoms, 4×4×4 k-mesh, bands at 3 k-points): 11 s on 16 vCPUs (AMD EPYC).", "Our DFT code, r²SCAN single point with band energies (9 atoms, 180 k-points, bands at 4 k-points): 4 s on 4 vCPUs (AMD EPYC).", "Our DFT code, r²SCAN DFPT Γ-point phonons, permittivity and Born charges with their ground state (9 atoms, 5×5×5 k-mesh, further k-points of its own for the field's response): 11 s on 16 vCPUs (AMD EPYC).", "pydefect, finite-size charge corrections, 26 runs: 1 to 3 s each on 4 vCPUs (AMD EPYC), summing to 50 s.", "Its runs, timed or not, include those on the perfect crystal, and the semilocal search for the defect's structures."]}}